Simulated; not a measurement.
{"formula": "Sc4TaRh5", "space_group": "P4/mmm", "property": "vacancy", "of": {"defect": "Ta vacancy", "charge": 0}, "method": {"name": "r²SCAN supercell, relaxed in a fixed cell", "program": "dft", "known_error": "In 25 pure metals the vacancy's energy was 0.3 eV from the measured one on average and up to 1.1 eV off; no alloy or metallic compound was checked, and of magnetic compounds only two oxides, whose O vacancies were 0.3 and 0.9 eV too high."}, "notes": ["It is in a supercell of 90 atoms that repeats every 9.5 Å.", "In the compound the chemical potential of Ta is at most its element's, and wherever it is lower, the vacancy costs less by as much.", "The values leave out spin–orbit coupling."], "caution": "Some of these results are doubtful; see the notes after them.", "values": {"formation_energy_with_its_atom_put_in_its_element_eV": 0.89, "the_same_with_no_atom_moved_eV": 1.37, "element_as": "bcc Ta (space group Im-3m)", "change_of_net_moment_muB": 0.0}, "structure": {"cell": {"a": 3.169, "c": 16.405}, "sites": [["Sc", "2g", 0, 0, 0.2014], ["Sc", "2g", 0, 0, 0.4004], ["Ta", "1a", 0, 0, 0], ["Rh", "1d", 0.5, 0.5, 0.5], ["Rh", "2h", 0.5, 0.5, 0.0942], ["Rh", "2h", 0.5, 0.5, 0.2991]], "relaxed_in": "r²SCAN", "starting_structure": "a calculated one from the Alexandria database"}, "ground_state": {"method": "r²SCAN", "program": "dft", "energy_above_hull_meV_per_atom": 49, "magnetic_order": "none"}, "notes_on_the_results": {"notes": ["Relaxing moves the nearest atoms: 8 Rh by 0.07 Å outwards; 4 Ta by 0.13 Å inwards.", "A learned potential (PET-OMat) gave DFT its first guess. It finds the crystal itself ready to distort, which may be its own error, so it didn't look for other minima, and one may be lower."]}, "run_times": {"this_property": ["The learned potential PET-OMat, relaxations of a supercell with a vacancy (89 atoms, 1 defect position): 38 s on 16 vCPUs (AMD EPYC).", "r²SCAN relaxation in a fixed cell, 2 runs (18 k-points): 76 s (89 atoms, 5 steps) and 95 s (90 atoms, 4 steps) on 16 vCPUs (Intel Xeon).", "r²SCAN single point, 4 runs (89 atoms): from 43 s (18 k-points, spin-polarised) to 68 s (100 k-points) on 16 vCPUs, summing to 3.6 min.", "r²SCAN single point, 2 runs (10 atoms): 16 s (162 k-points) and 43 s (900 k-points) on 4 vCPUs (Intel Xeon).", "Together these used 2.0 vCPU-hours.", "Its runs, timed or not, include those on the perfect crystal, but not any shared ones behind its element's energy."]}}